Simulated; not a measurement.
{"formula": "NaBrO2", "space_group": "P2_1/c", "property": "electric field gradients and quadrupole couplings", "method": {"name": "r²SCAN", "program": "dft", "known_error": "In our tests on 74 crystals, 83 quadrupole couplings of various elements lay typically 10% from the measured ones, and within 25% four times in five, though small ones can be far off."}, "notes": ["The gradients are for atoms at rest. Vzz is the tensor's principal value of largest size. A coupling is the size of eQVzz/h, for the isotope's tabulated quadrupole moment Q (Stone, IAEA, INDC(NDS)-0833, 2021). A site's number counts its element's sites in the structure's order.", "The remaining notes are on the crystal's structure and ground state.", "The gap in r²SCAN is typically 20 to 30% too narrow, by our tests."], "caution": "The crystal's structure or ground state is in some doubt; see the notes after the results.", "values": {"sites": {"Na": {"Vzz_1e21_V_per_m2": -0.8, "asymmetry": 0.52, "isotope": "23Na", "quadrupole_coupling_size_MHz": 2.01, "highest_NQR_line_MHz": 1.05}, "Br": {"Vzz_1e21_V_per_m2": -100, "asymmetry": 0.38, "Vzz_axis": "at 89° to its shortest bond (to O)", "isotope": "79Br", "quadrupole_coupling_size_MHz": 749, "highest_NQR_line_MHz": 384}, "O1": {"Vzz_1e21_V_per_m2": 23.9, "asymmetry": 0.29, "isotope": "17O", "quadrupole_coupling_size_MHz": 14.8, "highest_NQR_line_MHz": 4.36}, "O2": {"Vzz_1e21_V_per_m2": 24.5, "asymmetry": 0.32, "isotope": "17O", "quadrupole_coupling_size_MHz": 15.2, "highest_NQR_line_MHz": 4.46}}}, "structure": {"cell": {"a": 4.334, "b": 11.197, "c": 6.324, "beta": 118.03}, "sites": [["Na", "4e", 0.1144, 0.1543, 0.1085], ["Br", "4e", 0.3721, 0.08, 0.701], ["O", "4e", 0.216, 0.5441, 0.7623], ["O", "4e", 0.4566, 0.1954, 0.9062]], "relaxed_in": "r²SCAN", "starting_structure": "a calculated one from the Materials Project"}, "ground_state": {"method": "r²SCAN", "program": "dft", "energy_above_hull_meV_per_atom": 331, "magnetic_order": "none"}, "notes_on_the_results": {"notes": ["By Löwdin's projections, Br's p orbital along the axis of Vzz holds 1.96 electrons, and the two across it 1.05 each on average. These counts move charge from anions to cations, so they compare only between sites with like neighbours, and to about 0.03 electron. In our tests such counts followed large changes of a gradient, but not always those of about 10%.", "The remaining notes are on the crystal's structure and ground state.", "Learned potentials relaxed some other structures of this formula and put them higher, and DFT didn't calculate them, so one may still be lower."]}, "run_times": {"this_property": ["r²SCAN single point with electric field gradients (16 atoms, 140 k-points): 8 s on 16 vCPUs (AMD EPYC).", "r²SCAN single point (16 atoms, 140 k-points): 8 s on 16 vCPUs (AMD EPYC).", "Together these used 4.3 vCPU-minutes."]}}